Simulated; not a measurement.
{"formula": "InGaP2S8", "space_group": "P222", "property": "spin–orbit splittings at the band edges", "method": {"name": "r²SCAN with spin–orbit coupling", "program": "dft", "known_error": "In our tests on 11 semiconductors with no atom heavier than tellurium, r²SCAN's split-off energies were typically 5% under the measured ones (in Carrier and Wei, arXiv:cond-mat/0403409), while its gaps are usually too narrow, and its spin splittings have had only one test against measurement (Sakano et al., arXiv:1205.3005)."}, "notes": ["The bands, and so the gap, were made self-consistent with spin–orbit coupling, with no atom moved.", "Coordinates of k are in the reciprocal axes of the conventional cell.", "The remaining notes are on the crystal's structure and ground state.", "The gap in r²SCAN+rVV10 is typically 20 to 30% too narrow, by our tests."], "values": {"r²SCAN_gap_without_the_coupling_eV": 2.86, "r²SCAN_gap_with_the_coupling_eV": 2.86, "valence_top_at": "zone-boundary point k = (0, 0.5, 0)", "conduction_bottom_at": "zone-boundary point k = (0, 0.5, 0)", "valence_spin_splitting_meV": 0, "valence_spin_splitting_coefficient_α_eV_Å": "under 0.05", "conduction_spin_splitting_meV": 0, "conduction_spin_splitting_coefficient_α_eV_Å": "under 0.05"}, "structure": {"cell": {"a": 5.743, "b": 6.104, "c": 9.228}, "sites": [["In", "1a", 0, 0, 0], ["Ga", "1g", 0, 0.5, 0.5], ["P", "1c", 0, 0.5, 0], ["P", "1h", 0.5, 0.5, 0.5], ["S", "4u", 0.2103, 0.2975, 0.1236], ["S", "4u", 0.278, 0.299, 0.6149]], "relaxed_in": "r²SCAN+rVV10", "starting_structure": "a calculated one, made by putting other elements into a structure from the Materials Project or the Crystallography Open Database and relaxing it with the learned potential PET-OMat"}, "ground_state": {"method": "r²SCAN+rVV10", "program": "dft", "energy_above_hull_meV_per_atom": 80, "magnetic_order": "none"}, "notes_on_the_results": {"notes": ["Without the coupling, neither edge is a threefold level that lies clear of the other bands, so no split-off energy is given.", "Spins at the valence edge: the band's two branches lie within 1 meV of each other. Near the zone-boundary point k = (0, 0.5, 0) they have no splitting that is linear in k, or one with a coefficient under 0.05 eV Å. The fit gives about 0.033, which is too small to be resolved here.", "Spins at the conduction edge: the band's two branches lie within 1 meV of each other. Near the zone-boundary point k = (0, 0.5, 0) they have no splitting that is linear in k, or one with a coefficient under 0.05 eV Å. The fit gives about 0.009, which is too small to be resolved here."]}, "run_times": {"this_property": ["r²SCAN single point, 2 runs (12 atoms): 12 s (36 k-points) and 22 s (120 k-points) on 4 vCPUs (AMD EPYC).", "r²SCAN single point with band energies (12 atoms, 36 k-points, bands at 72 k-points): 12 s on 16 vCPUs (AMD EPYC).", "r²SCAN single point with band energies (12 atoms, 36 k-points, bands at 23 k-points): 19 s on 4 vCPUs (AMD EPYC).", "r²SCAN+SOC single point with band energies (12 atoms, 36 k-points, with a search for the band edges over many further k-points): 77 s on 16 vCPUs (AMD EPYC).", "Together these used 27 vCPU-minutes."]}}